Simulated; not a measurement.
{"formula": "BaLaMnSe4", "space_group": "Cmcm", "property": "plasma frequency and Fermi velocity", "method": {"name": "r²SCAN+rVV10", "program": "The DFT code and BoltzTraP2 26.3.1", "known_error": "In our tests on 28 metals, its plasma frequencies missed the measured ones by 13% in the median and were mostly too high, most of all in the magnets Fe and FeSn, at 1.7 and 2.6 times the measured."}, "notes": ["BoltzTraP2 interpolated the bands from 688 irreducible k-points. The sums over the Fermi surface are at 300 K, without spin–orbit coupling. The plasma frequency is Drude's, unscreened. All electrons are taken to have one mean free path λ, which isn't calculated. Correlations that make electrons heavier are left out.", "These are the figures of the magnetic order that is given, and can change much with that order.", "The remaining notes are on the crystal's structure and ground state.", "Without a U, r²SCAN+rVV10 can turn an insulating sulfide or selenide with moments into a metal, as r²SCAN did GaV₄S₈ in our tests, though most such metals had no gap in HSE06 either.", "r²SCAN+rVV10 can give a metal moments that are too large, or that the real one lacks, and can choose the wrong order."], "caution": "Some of these results are doubtful; see the notes after them.", "values": {"plasma_frequency_eV": 1.38, "rms_fermi_velocity_1e5_m_per_s": 3.81, "resistivity_times_mean_free_path_1e-16_ohm_m2": 107, "lowest_plasma_frequency_eV": 0.91, "highest_plasma_frequency_eV": 1.58, "resistivity_times_mean_free_path_along_best_axis_1e-16_ohm_m2": 82.4, "resistivity_times_mean_free_path_along_worst_axis_1e-16_ohm_m2": 197, "spin_polarisation_of_current_percent": 100}, "structure": {"cell": {"a": 6.85, "b": 15.811, "c": 6.919}, "sites": [["Ba", "4c", 0, 0.1076, 0.25], ["La", "4c", 0, 0.3828, 0.25], ["Mn", "4c", 0, 0.752, 0.25], ["Se", "4c", 0, 0.571, 0.25], ["Se", "4c", 0, 0.9118, 0.25], ["Se", "8d", 0.25, 0.25, 0]], "relaxed_in": "r²SCAN+rVV10", "starting_structure": "a calculated one from the Alexandria database"}, "ground_state": {"method": "r²SCAN+rVV10", "program": "dft", "energy_above_hull_meV_per_atom": 112, "magnetic_order": "ferromagnetic"}, "notes_on_the_results": {"notes": ["The plasma frequency is 1.58 eV along c, 1.55 along a and 0.91 along b, with a root mean square of 1.38.", "The resistivity times λ is 82.4 × 10⁻¹⁶ Ω m² along c, 91.5 along a and 197 along b, with a harmonic mean of 107.", "The mean plasma frequency is 1.38 eV for the majority spin and 0.00 eV for the minority spin, which add in squares. In these sums the two spins have 0.13 and 0.00 states per eV and atom. With one relaxation time, the current's spin polarisation is 100%, in favour of the majority spin.", "In this method it has few carriers, whose number rests on a slight overlap of the bands, so these figures are only rough."]}, "run_times": {"this_property": ["r²SCAN+rVV10 single point with band energies, 8 runs (14 atoms, 300 k-points, spin-polarised): from 29 s (bands at 42 k-points) to 96 s (bands at 344 k-points) on 16 vCPUs (AMD EPYC), summing to 9.3 min.", "BoltzTraP2, band interpolation and Boltzmann transport, 4 runs (14 atoms, 5 bands): from 2 s (42 irreducible k-points) to 4 s (688 irreducible k-points) on 4 vCPUs (AMD EPYC), summing to 11 s.", "Together these used 2.5 vCPU-hours."]}}